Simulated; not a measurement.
{"formula": "NiAu2Zn5", "space_group": "I4/mmm", "property": "electric field gradients and quadrupole couplings", "method": {"name": "r²SCAN", "program": "dft", "known_error": "In our tests on 74 crystals, 83 quadrupole couplings of various elements lay typically 10% from the measured ones, and within 25% four times in five, though small ones can be far off."}, "notes": ["Spin–orbit coupling is left out, which can move the gradients at and beside Au. In our tests it moved some heavy elements' by next to nothing, and Bi's in Bi₂Se₃ by over half."], "caution": "Some of these results are doubtful; see the notes after them.", "values": {"sites": null}, "structure": {"cell": {"a": 4.195, "c": 12.856}, "sites": [["Ni", "2a", 0, 0, 0], ["Au", "4e", 0, 0, 0.2419], ["Zn", "2b", 0, 0, 0.5], ["Zn", "8g", 0, 0.5, 0.1131]], "relaxed_in": "r²SCAN", "starting_structure": "a calculated one from the Alexandria database"}, "ground_state": {"method": "r²SCAN", "program": "dft", "energy_above_hull_meV_per_atom": 57, "magnetic_order": "none"}, "notes_on_the_results": {"notes": ["The gradients are for atoms at rest. Vzz is the tensor's principal value of largest size, in 10²¹ V/m², and η its asymmetry. C_Q is the size of eQVzz/h, for ¹⁹⁷Au, which has spin 3/2 and Q = +547 mb (Stone, IAEA, INDC(NDS)-0833, 2021). A site's number counts its element's sites in the structure's order. None is given as a value, since a gradient at Au didn't settle.", "The gradient at Au didn't settle, since its Vzz of about −0.90 changes by 0.26 on a coarser mesh of k-points.", "Vzz at other sites: Ni −0.90, Zn1 +3.95, Zn2 −2.51 (with η = 0.99, so of unsure sign).", "At another element's site that isn't called unsure, a coarser mesh of k-points may change the gradient by up to a quarter, or by 0.04 × 10²¹ V/m² where it is small."]}, "run_times": {"this_property": ["r²SCAN single point with electric field gradients (8 atoms, 4,000 k-points, 800 eV cutoff): 51 s on 16 vCPUs (AMD EPYC).", "r²SCAN single point with electric field gradients (8 atoms, 1,728 k-points, 800 eV cutoff): 93 s on 4 vCPUs (AMD EPYC).", "Together these used 20 vCPU-minutes."]}}